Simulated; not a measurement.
{"formula": "KNa2BO3", "space_group": "Pmmn", "property": "elastic stiffness", "method": {"name": "r²SCAN, from the stresses under strains of about 1% with the atoms relaxed, at 0 K", "program": "dft", "known_error": "In our tests of r²SCAN on semiconductors and insulators without moments, the bulk modulus was typically 6% from the measured one (167 crystals), and the shear modulus 4%, mostly too high (57)."}, "notes": ["The constants are the independent ones, in Voigt's notation, with x along a and y in the plane of a and b.", "The first three moduli are a polycrystal's, as Hill's means of Reuss's and Voigt's bounds, and they give the sound speeds and the Debye temperature. The hydrostatic bulk modulus is a single crystal's, in the limit of zero pressure. The minimum conductivity is Cahill's estimate of what vibrations alone would carry in the same solid fully disordered, at high temperature, and isn't the crystal's.", "An elastically stable crystal can still have unstable vibrations.", "The remaining notes are on the crystal's structure and ground state.", "The gap in r²SCAN is typically 20 to 30% too narrow, by our tests."], "caution": "Some of these results are doubtful; see the notes after them.", "values": {"bulk_modulus_GPa": 54.2, "shear_modulus_GPa": 19.7, "young_modulus_GPa": 52.7, "poisson_ratio": 0.34, "elastically_stable": true, "elastic_constants_GPa": {"C11": 148, "C12": 33.4, "C13": 9.3, "C22": 79.6, "C23": 36.9, "C33": 106, "C44": 13.4, "C55": 15.3, "C66": 7.6}, "density_g_per_cm3": 2.58, "hydrostatic_bulk_modulus_GPa": 53.7, "bulk_modulus_bounds_GPa": [53.7, 54.8], "shear_modulus_bounds_GPa": [15.1, 24.2], "universal_anisotropy_index": 3.0, "bulk_over_shear_modulus": 2.76, "young_moduli_along_x_y_z_GPa": [134, 60.6, 89.0], "linear_compressibilities_along_x_y_z_per_TPa": [4.62, 7.69, 6.33], "longitudinal_sound_speed_km_per_s": 5.59, "transverse_sound_speed_km_per_s": 2.76, "mean_sound_speed_km_per_s": 3.1, "debye_temperature_K": 390, "minimum_lattice_thermal_conductivity_W_per_m_K": 1.1}, "structure": {"origin_choice": 2, "cell": {"a": 5.581, "b": 5.983, "c": 5.55}, "sites": [["K", "2a", 0.25, 0.25, 0.0779], ["Na", "4e", 0.25, 0.5208, 0.6255], ["B", "2b", 0.25, 0.75, 0.2041], ["O", "2b", 0.25, 0.75, 0.9558], ["O", "4f", 0.5371, 0.25, 0.6648]], "relaxed_in": "r²SCAN", "starting_structure": "a measured one from the Crystallography Open Database"}, "ground_state": {"method": "r²SCAN", "program": "dft", "energy_above_hull_meV_per_atom": 0, "magnetic_order": "none"}, "notes_on_the_results": {"notes": ["The crystal is so anisotropic that its polycrystal's shear modulus, and what follows from that, is only a rough guide."]}, "run_times": {"this_property": ["r²SCAN relaxation in a fixed cell for the elastic constants, 7 runs (14 atoms, 96 k-points): from 8 s (2 steps) to 14 s (5 steps) on 16 vCPUs (AMD EPYC), summing to 80 s."]}}